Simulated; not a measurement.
{"film": "amorphous In₂O₃", "defect": "two H in an oxygen vacancy", "method": "Plane-wave PAW DFT in VASP 6.6.1, with the potentials In_d, Ga_d_GW, Zn, O and H, at 450 eV, in a periodic amorphous cell of about 72 metal atoms, made self-consistent at the one k-point (¼, ¼, ¼). Each run begins with a rough one in PBEsol, which in a charged cell gives a BRMIX warning, as it starts from neutral atoms. Every run is a single point at a structure that r²SCAN relaxed in our DFT code, in a cell that a learned potential had quenched. A defect's structure is a minimum from a search about one site. It needn't be the lowest there, nor its charge the stable one. The cell has one defect for about 100 O, and a uniform background cancels any charge. Its O are matched to the perfect film's by the least movement, which also names any vacant site, and a distance from the defect is from the nearest of that site and its H. r²SCAN and LAK are meta-GGAs, and HSE06 is a screened hybrid. A shift is a core electron's binding energy, as XPS sees it, less its element's mean in the perfect cell. An initial-state shift has no hole, and is that of the depth of r²SCAN's 1s level, for the metals too. A shift with the hole comes from the cost in total energy of taking an electron from one atom's O 1s, In 3d, Ga 2p or Zn 2p shell and out of the cell, while the valence electrons relax, without spin, and the atoms and the other core electrons are held. That cost less the 1s level's depth is set against its mean over eight O, or two atoms of that metal, drawn at random from the perfect cell, and the difference is added to the initial-state shift. A defect's cell is aligned with the perfect one on the levels of the half of the atoms that lie furthest from the defect. The atoms described are any hydroxyl's O, the nearest metal to any H on metal and, where electrons are trapped, the nearby metal or pair of metals whose spheres gain most s electrons in r²SCAN. Beside an H, those must also match the metals that hold the electrons in our DFT code. If that leaves no O or no metal, the most changed one is added, which is that within 4 Å whose 1s level the defect moves most, up or down. In, Ga and Zn count as bonded to O within 2.65, 2.35 and 2.5 Å, and to H within 2.45, 2.2 and 2.25, and H to O within 1.3.", "film's_making": "The film is modelled by 7 cubic, periodic and stoichiometric cells of 180 atoms, with no surface and no hydrogen of their own. A learned potential cooled each from a melt, at 30 K/ps from 1,900 to 700 K, at no pressure. Most compositions were cooled more slowly, but those like this one then tend to crystallise. 5 more of this film's cells were dropped for beginning to crystallise. r²SCAN relaxed the cells to zero pressure, though a cube keeps a shear stress of about 1 GPa, and aged them: it put a vacancy (neutral, and +2) or a proton at each O, or a hydride beside each metal atom, relaxed, undid that and relaxed again, and kept any form that was over 0.04 eV lower with no O–O or metal–metal bond. A wider search can still find lower ones. A sputtered or ALD film isn't made so, and its structure may differ.", "known_errors": "An initial-state shift can have the wrong sign beside a defect: in our first 450 or so defects, r²SCAN's hole added 0.4 to 1.0 eV at a hydroxyl, and took 0.3 to 1.0 eV from a metal with trapped electrons, 0.2 ± 0.1 from a hydride's metal and 0.1 ± 0.2 from an O beside a vacancy. Beside a charged defect that was alone, with no free carriers, the shifts would be roughly 0.2 eV higher for each positive charge and lower for each negative one, which can be 100% of them, and that isn't added. The few drawn atoms leave the zero of the shifts with a hole unsure by about 0.04 eV, or 8% of a shift of 0.5 eV. In five defects' cells, a cutoff of 600 eV or four k-points moved r²SCAN's shifts by at most 0.01 eV, or 2% of their mean size. Between gases, such shifts were within about 5% of those of PySCF with all electrons, though each metal had only two or three gases. No larger cell was tried, and no second code has repeated a film.", "lab_check": "Against hydroxyls' measured O 1s shifts in eight crystalline hydroxides and oxyhydroxides, r²SCAN's were 14% (0.16 eV) off on average, mostly too small, which passes our bar of 25%. LAK's and HSE06's were 12% off. In amorphous InGaZnO₄, ZnGa₂O₄ and ZnAl₂O₄, seven separations of O 1s from a metal's line, less the same in that metal's own oxide, were 92% (0.23 eV) off in r²SCAN, which misses that bar, though the sources themselves scatter by 0.1 to 0.3 eV. The shifts of metal–metal bonds in GaSe and InSe had the right sign and were 33% too small, but are too few for a test. No shift at a vacancy or a hydride was checked.", "series": "XPS shifts: pairs of H in oxygen vacancies in amorphous In₂O₃", "cell": {"name": "cell 7, site 129", "atoms_with_no_defect": "In72 O108", "side_Å": 13.59, "film's_density_g/cm³": 6.77}, "charge": "+2", "hydrogen_is": "one H on metal and a hydroxyl", "metals_about_the_vacant_site_in_the_perfect_film": "In4", "atoms_within_4_Å_of_the_defect_or_described_below,_by_their_numbers_in_this_cell,_xyz_in_Å": "the vacant site: 0.34 -0.13 0.03; H 179: 0.00 0.00 0.00; H 180: 1.53 -1.93 -2.10; O 139: 0.85 -2.44 -1.61; In 11: -1.23 -0.57 1.41; In 55: -0.65 -0.61 -1.78; O 116: 1.04 0.31 -2.44; In 31: 2.05 1.24 -0.86; O 76: 3.00 -0.81 -0.48; O 145: 0.37 -1.91 1.93; In 13: 1.80 -2.25 0.49; O 175: -2.15 -1.47 -0.54; O 169: 2.40 1.26 1.21; In 23: -0.39 -3.60 -3.19; O 150: -0.83 1.34 2.35; O 141: 4.09 -2.77 -3.08; O 161: -2.03 1.06 -1.94; O 85: -1.19 -1.66 -3.57; In 30: 2.23 -4.85 -1.10; O 75: 0.79 3.00 -0.72; O 101: 3.45 -3.51 -0.08; In 51: 4.68 -2.07 -1.16; O 98: 1.05 -4.18 -4.58; In 24: -1.21 2.91 -1.25; O 144: -3.18 0.39 1.26; In 58: 1.54 0.68 -4.40; In 2: 1.23 1.98 2.72; O 168: 0.26 -5.25 -1.96; O 115: 3.59 -0.09 -4.45; In 69: 3.44 -4.03 -4.55; In 1: -3.67 0.19 -0.78; O 177: 1.19 -1.52 -5.83; O 135: 0.86 -4.47 0.63; O 126: 3.08 -1.78 2.30; In 60: 4.09 -0.07 1.26; O 93: 3.01 -5.50 -2.95", "atoms": [{"line": "O 1s of atom 139", "is": "a hydroxyl's O", "neighbours_(and_how_many_O_each_metal_has)": "In at 2.32 Å (6 O), In at 2.32 Å (5 O), In at 2.38 Å (5 O); H at 0.977 Å", "from_the_defect_Å": 0.98, "in_the_perfect_film": "In at 2.10 Å (5 O), In at 2.11 Å (5 O), In at 2.23 Å (6 O)", "moved_from_there_Å": 0.29, "initial-state_shift_in_r²SCAN_eV": 1.6, "of_which_the_change_from_the_perfect_film_eV": 1.72, "shift_with_the_hole_eV": {"r²SCAN": 2.28, "LAK": 2.46, "HSE06": 2.3}}, {"line": "In 3d of atom 11", "is": "the nearest metal to an H on metal", "neighbours": "O at 2.14, 2.15, 2.16, 2.18 and 2.34 Å; H at 1.96 Å; nearest metal In at 3.25 Å", "from_the_defect_Å": 1.96, "in_the_perfect_film": "O at 2.09, 2.13, 2.19, 2.20, 2.28 and 2.37 Å; nearest metal In at 3.26 Å", "moved_from_there_Å": 0.1, "initial-state_shift_in_r²SCAN_eV": 0.46, "of_which_the_change_from_the_perfect_film_eV": 0.28, "shift_with_the_hole_eV": {"r²SCAN": 0.29, "LAK": 0.32, "HSE06": 0.27}}], "other_atoms_within_4_Å": {"columns": "the atom (and its neighbours), its distance from the defect in Å, its initial-state shift in r²SCAN, and the change in that from the perfect film, in eV", "rows": ["In 55 (5 O and 1 H, was 6 O) 2.00 0.49 0.79", "O 116 (In3) 2.32 0.14 0.66", "In 31 (5 O, was 6 O) 2.36 -0.24 0.47", "O 76 (In4) 2.46 0.02 0.16", "O 145 (In4) 2.60 0.82 0.24", "In 13 (6 O, was 5 O) 2.61 0.66 0.40", "O 175 (In4) 2.66 0.72 0.36", "O 169 (In3) 2.75 -0.23 0.20", "In 23 (5 O) 2.77 0.81 0.46", "O 150 (In4) 2.83 -0.10 0.12", "O 141 (In3) 2.86 -0.58 0.04", "O 161 (In4) 3.00 0.81 0.18", "O 85 (In4) 3.10 1.15 0.33", "In 30 (5 O) 3.16 0.49 0.13", "O 75 (In3) 3.19 0.33 0.10", "O 101 (In4) 3.20 0.49 0.04", "In 51 (6 O) 3.28 -0.21 0.04", "O 98 (In4) 3.38 0.17 0.13", "In 24 (4 O) 3.39 0.41 0.07", "O 144 (In4) 3.44 0.18 0.15", "In 58 (6 O) 3.48 -0.07 0.18", "In 2 (5 O) 3.53 -0.05 0.00", "O 168 (In4) 3.55 0.54 0.29", "O 115 (In4) 3.63 -0.04 0.01", "In 69 (6 O) 3.75 0.29 0.00", "In 1 (6 O) 3.76 0.21 0.14", "O 177 (In4) 3.77 -0.07 0.07", "O 135 (In5, was In4) 3.79 0.39 0.31", "O 126 (In4) 3.92 0.22 0.09", "In 60 (6 O) 3.94 -0.58 0.14", "O 93 (In4) 3.95 0.42 0.08"]}, "initial-state_shifts_in_r²SCAN_of_the_cell's_106_O_other_than_a_hydroxyl's": {"mean_change_from_the_perfect_film_of_the_19_within_4_Å_eV": 0.19, "greatest_eV": {"here": 1.15, "at_the_same_sites_in_the_perfect_film": 0.82}, "number_over_+0.8_eV": {"here": 3, "at_the_same_sites_in_the_perfect_film": 1}}, "rough_addition_to_the_shifts_beside_the_defect_if_it_were_alone,_with_no_background_or_free_carriers,_as_a_point_charge_in_the_film's_calculated_static_permittivity_eV": 0.32, "mean_seconds_for_one_hole_on_16_vCPUs,_with_the_last_two_starting_from_r²SCAN's_orbitals": {"the start in PBEsol": 246, "r²SCAN": 380, "LAK": 635, "HSE06": 2052}, "run_times": ["r²SCAN ground state, with core levels and field gradients, in VASP, 2 runs (180 to 181 atoms): 506 to 586 s each on 16 vCPUs (Intel Xeon).", "single points with a core hole in r²SCAN, then LAK, then HSE06, in VASP, 2 runs (181 atoms): 2,448 to 4,180 s each on 16 vCPUs (AMD EPYC, Intel Xeon).", "LAK ground state, with core levels and field gradients, in VASP (181 atoms): 1,123 s on 16 vCPUs (AMD EPYC).", "HSE06 ground state, with core levels and field gradients, in VASP (181 atoms): 2,107 s on 16 vCPUs (Intel Xeon)."]}